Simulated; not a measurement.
{"formula": "Zr5ZnSn3", "space_group": "P6_3/mcm", "property": "vacancy", "of": {"defect": "Zr vacancy", "site": ["Zr", "4d", "1/3", "2/3", 0], "charge": 0}, "method": {"name": "r²SCAN supercell, relaxed in a fixed cell", "program": "dft", "known_error": "In 25 pure metals the vacancy's energy was 0.3 eV from the measured one on average and up to 1.1 eV off; no alloy or metallic compound was checked, and of magnetic compounds only two oxides, whose O vacancies were 0.3 and 0.9 eV too high."}, "notes": ["It is in a supercell of 54 atoms that repeats every 10.5 Å.", "In the compound the chemical potential of Zr is at most its element's, and wherever it is lower, the vacancy costs less by as much.", "An element's sites are numbered in the order in which the structure lists them.", "The values leave out spin–orbit coupling."], "values": {"formation_energy_with_its_atom_put_in_its_element_eV": 2.4, "the_same_with_no_atom_moved_eV": 2.52, "element_as": "ω-Zr (space group P6/mmm, lower in r²SCAN than its usual form)", "change_of_net_moment_muB": 0.0}, "structure": {"cell": {"a": 8.674, "c": 5.889}, "sites": [["Zr", "4d", "1/3", "2/3", 0], ["Zr", "6g", 0.2663, 0, 0.25], ["Zn", "2b", 0, 0, 0], ["Sn", "6g", 0.6148, 0, 0.25]], "relaxed_in": "r²SCAN", "starting_structure": "a calculated one from the Materials Project"}, "ground_state": {"method": "r²SCAN", "program": "dft", "energy_above_hull_meV_per_atom": 0, "magnetic_order": "none"}, "notes_on_the_results": {"notes": ["Of the sites that DFT relaxed, the cheapest is Zr1.", "Relaxing moves the nearest atoms: 2 Zr by 0.12 Å inwards; 6 Sn by 0.01 Å inwards.", "A learned potential (PET-OMat) gave DFT its first guesses, and found no other low minimum by pushing the atoms around this vacancy. Also relaxed: Zr2, 0.05 eV higher (its largest move is Zn's 0.54 Å and its shortest new contact is Sn–Zn at 3.14 Å)."]}, "run_times": {"this_property": ["The learned potential PET-OMat, relaxations of a supercell with a vacancy (53 atoms, 2 defect positions): 38 s on 16 vCPUs (AMD EPYC).", "r²SCAN relaxation in a fixed cell, 4 runs (3×3×3 k-mesh): from 37 s (54 atoms, 4 steps) to 82 s (53 atoms, 6 steps) on 16 vCPUs (AMD EPYC), summing to 4.0 min.", "r²SCAN single point, 11 runs: from 18 s (18 atoms, 384 k-points) to 2.7 min (53 atoms, 128 k-points) on 16 vCPUs (AMD EPYC), summing to 16 min.", "r²SCAN single point (18 atoms, 81 k-points): 16 s on 4 vCPUs (AMD EPYC).", "Together these used 5.6 vCPU-hours.", "Its runs, timed or not, include those on the perfect crystal, but not any shared ones behind its element's energy."]}}